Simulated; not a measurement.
{"formula": "ZrPd6Cu5", "space_group": "Cmmm", "property": "relaxed structure and formation energy", "method": {"name": "r²SCAN", "program": "dft", "known_error": "On alloys and other crystals with few anions or none in our tests, it missed measured formation enthalpies by 0.05 eV per atom and volumes by 1.5% on average. Its competing phases and elements may have used any of our builds. Put on one zero, their energies agreed within 0.13 meV per atom in nine of ten, but about one magnetic run in fifty ended in another state."}, "notes": ["A learned potential took the relaxation's first steps, and DFT finished it. No distortion of lower symmetry was looked for, except any that an order of spins or orbitals brings, so the crystal may be unstable against one.", "The hull is built from a list of measured and predicted phases of these elements, in the same method. Most of those were relaxed by a learned potential and then loosely by DFT, which in a few left the potential's cell as it was.", "In our tests the cohesive energies of 22 transition metals missed by 0.4 eV per atom on average, and a compound carries its elements' errors in proportion.", "The states at the Fermi level are averaged over about 0.1 eV.", "A label such as Pd1 counts that element's sites, in the structure's order.", "The formation energy is relative to ω-Zr (lower in r²SCAN than its usual form), fcc Pd (ferromagnetic in r²SCAN, unlike the real metal; the moments lower that metal by about 10 meV per Pd atom) and fcc Cu.", "Our list of phases has no other structure of this formula, so none was compared."], "structure": {"cell": {"a": 4.024, "b": 12.008, "c": 6.951}, "sites": [["Zr", "2a", 0, 0, 0], ["Pd", "4l", 0, 0.5, 0.258], ["Pd", "8n", 0, 0.1687, 0.2575], ["Cu", "2d", 0, 0, 0.5], ["Cu", "4i", 0, 0.3273, 0], ["Cu", "4j", 0, 0.3361, 0.5]], "relaxed_in": "r²SCAN", "before_relaxation": {"source": "a calculated one from the Alexandria database", "space_group": "Cmmm", "cell": {"a": 4.051, "b": 12.003, "c": 7.162}, "sites": [["Zr", "2a", 0, 0, 0], ["Pd", "4l", 0, 0.5, 0.256], ["Pd", "8n", 0, 0.1685, 0.2576], ["Cu", "2d", 0, 0, 0.5], ["Cu", "4i", 0, 0.3268, 0], ["Cu", "4j", 0, 0.3367, 0.5]]}}, "values": {"formation_energy_eV_per_atom": -0.331, "energy_above_hull_meV_per_atom": 28, "cohesive_energy_eV_per_atom": 4.48, "band_gap_eV": 0.0, "states_at_fermi_level_per_eV_per_atom": 0.34, "unenhanced_sommerfeld_coefficient_mJ_per_K2_per_mol_of_atoms": 0.8, "density_g_per_cm3": 10.36, "volume_Å3_per_atom": 13.99, "magnetic_order": "none", "dimensions_of_bonding": 3, "is_polar": false, "nearest_neighbours_Å": {"Pd–Cu": 2.59, "Zr–Pd": 2.7}, "neighbours": {"Zr": "8 Pd at 2.70 Å and 4 Cu at 2.89 Å [cuboctahedron]", "Pd1": "6 Cu (2 at 2.59, 2 at 2.62 and 2 at 2.74 Å), 2 Zr at 2.70 Å and 4 Pd at 2.86 Å [cuboctahedron]", "Pd2": "7 Cu at 2.61 to 2.69 Å, 1 Zr at 2.70 Å and 4 Pd (2 at 2.80 and 2 at 2.86 Å) [cuboctahedron]", "Cu1": "8 Pd (4 at 2.62 and 4 at 2.64 Å) and 4 Cu at 2.81 Å [cuboctahedron]", "Cu2": "8 Pd (2 at 2.61, 4 at 2.69 and 2 at 2.74 Å), 2 Cu at 2.74 Å and 2 Zr at 2.89 Å [cuboctahedron]", "Cu3": "8 Pd (2 at 2.59, 2 at 2.62 and 4 at 2.63 Å) and 4 Cu (2 at 2.81 and 2 at 2.89 Å) [cuboctahedron]"}, "lowest_mixture_of_other_formulas": [{"formula": "Pd3Cu4", "space_group": "R-3", "share_of_atoms": 0.467, "formation_energy_eV_per_atom": -0.121, "structure_is_from": "Alexandria"}, {"formula": "ZrPd3", "space_group": "P6_3/mmc", "share_of_atoms": 0.333, "formation_energy_eV_per_atom": -0.847, "structure_is_from": "the Materials Project"}, {"formula": "PdCu3", "space_group": "P4/mmm", "share_of_atoms": 0.2, "formation_energy_eV_per_atom": -0.102, "structure_is_from": "the Materials Project"}], "energy_above_that_mixture_meV_per_atom": 28}, "notes_on_the_results": {"notes": ["No lower state came from starting with parallel spins."]}, "run_times": {"relaxation_and_ground_state": ["The learned potential PET-MAD, first guess at the structure, which DFT may not use (12 atoms): 15 s on 4 vCPUs (AMD EPYC).", "r²SCAN single point, 5 runs (12 atoms): from 9 s (48 k-points, spin-polarised) to 48 s (480 k-points) on 4 vCPUs, summing to 1.9 min.", "r²SCAN relaxation (12 atoms, 240 k-points, 6 steps): 12 s on 16 vCPUs (AMD EPYC).", "r²SCAN single point with band energies (12 atoms, 300 k-points, bands at 244 k-points): 21 s on 16 vCPUs (AMD EPYC).", "Together these used 17 vCPU-minutes."]}}